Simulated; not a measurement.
{"formula": "ZnCoTi(PO4)3", "space_group": "R3c", "property": "Bader charges", "method": {"name": "r²SCAN+U (U = 2.3 eV on Co and 1.4 eV on Ti), with Bader's analysis of the density", "program": "our DFT code", "known_error": "In our tests on over 100 crystals, our DFT code's and VASP's mean charges of an element differed by 0.01 e in the median, and by about 0.3 e at most, in perchlorates, where our DFT code's match a calculation with all the electrons."}, "notes": ["A Bader charge is not an oxidation state: in a salt it's usually smaller, and in an alloy it also counts how the atoms share the space.", "Our own script averages the atoms' charges, and gives any maximum of the density on a bond between two like atoms of a non-metal or metalloid to those atoms.", "The remaining notes are on the crystal's structure and ground state.", "In our tests on oxides, the gap in r²SCAN with a U missed measured ones by 0.5 eV on average, and was about as often too wide as too narrow.", "r²SCAN+U can choose the wrong magnetic order, or give one to a crystal that really has none."], "structure": {"cell": {"a": 8.543, "c": 20.397}, "sites": [["Zn", "6a", 0, 0, -0.0002], ["Co", "6a", 0, 0, 0.1409], ["Ti", "6a", 0, 0, 0.3528], ["P", "18b", 0.0388, 0.3717, 0.412], ["O", "18b", 0.0035, 0.191, 0.8067], ["O", "18b", 0.0193, 0.1824, 0.4213], ["O", "18b", 0.1414, 0.4642, 0.3505], ["O", "18b", 0.1669, 0.4833, 0.7392]], "relaxed_in": "r²SCAN+U (U = 2.3 eV on Co and 1.4 eV on Ti)", "starting_structure": "a calculated one from the Alexandria database"}, "values": {"mean_charges_e": {"Zn": 1.48, "Co": 1.89, "Ti": 2.49, "P": 3.9, "O": -1.46}, "mean_basin_volumes_Å3": {"Zn": 10.0, "Co": 7.5, "Ti": 6.8, "P": 2.8, "O": 15.0}}, "ground_state": {"method": "r²SCAN+U", "program": "our DFT code", "energy_above_hull_meV_per_atom": 35, "magnetic_order": "antiferromagnetic", "kind_of_order_is_decided_in_this_method": false}, "run_times": {"this_property": ["Our DFT code, r²SCAN+U single point with Bader charges (36 atoms, 98 k-points, spin-polarised): 73 s on 16 vCPUs (AMD EPYC)."]}}